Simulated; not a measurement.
{"formula": "ZrVO4", "space_group": "P2_1/c", "property": "lattice thermal conductivity", "of": {"temperature_K": 300}, "method": {"name": "harmonic phonons by finite displacements in r²SCAN+U", "program": "Our DFT code for the forces and phonopy 4.13 for the interpolation, with our own scripts for the force constants and sums", "known_error": "In our tests of r²SCAN, 11 of 136 crystals with a measured structure had an imaginary mode, and in 7 crystals whose lowest mode was at 20i to 73i cm⁻¹, VASP's lay within 9 cm⁻¹ of it."}, "notes": ["The remaining notes are on the crystal's structure and ground state.", "r²SCAN+U can choose the wrong magnetic order, or give one to a crystal that really has none.", "A U can give moments to a compound with one d electron that really has none, as it does the metal SrVO₃, and VO₂, whose ions really pair."], "caution": "Some of these results are doubtful; see the notes after them.", "structure": {"cell": {"a": 5.568, "b": 4.684, "c": 5.591, "beta": 111.69}, "sites": [["Zr", "2a", 0, 0, 0], ["V", "2d", 0.5, 0, 0.5], ["O", "4e", 0.1617, 0.1743, 0.3641], ["O", "4e", 0.3677, 0.7141, 0.66]], "relaxed_in": "r²SCAN+U (U = 1 eV on V)", "starting_structure": "a calculated one from the Alexandria database"}, "values": {"conductivity_W_per_m_K": null}, "ground_state": {"method": "r²SCAN+U", "program": "our DFT code", "energy_above_hull_meV_per_atom": 92, "magnetic_order": "antiferromagnetic"}, "notes_on_the_results": {"notes": ["No conductivity was calculated, since the Boltzmann equation needs every phonon to be real.", "There are imaginary modes at 6 of the 8 wavevectors that were calculated. The lowest calculated mode is 212i cm⁻¹ at Γ. It has 47% of its kinetic energy on V and 46% on O, and moves the atoms mostly along c. So the crystal would distort at 0 K, unless zero-point motion prevents it. Heat can make such a structure stable, which harmonic phonons can't show.", "The remaining notes are on the crystal's structure and ground state.", "Another structure of this formula, one from Alexandria in space group P2/c, lies 86 meV per atom below the crystal."]}, "run_times": {"this_property": ["Our DFT code, r²SCAN+U single point, 92 runs (spin-polarised): from 39 s (24 atoms, 240 k-points) to 8.2 min (48 atoms, 120 k-points) on 16 vCPUs, summing to 5.6 h.", "Our DFT code, PBEsol+U single point, 4 runs (24 atoms, spin-polarised): from 13 s (24 k-points, light settings) to 22 s (32 k-points) on 4 vCPUs, summing to 69 s.", "Our DFT code, PBEsol+U single point, 2 runs (24 atoms, spin-polarised): 16 s (144 k-points) and 24 s (192 k-points) on 16 vCPUs.", "Our DFT code, PBEsol+U search for the lowest filling of the orbitals, 2 runs (24 atoms, spin-polarised, light settings): 9 s (12 k-points) and 62 s (8 k-points) on 4 vCPUs (Intel Xeon).", "Our DFT code, PBEsol+U relaxation (24 atoms, 64 k-points, spin-polarised, 6 steps): 39 s on 16 vCPUs (Intel Xeon).", "Our DFT code, PBEsol+U single point with band energies, 2 runs (24 atoms, 144 k-points, spin-polarised): 20 s (bands at 40 k-points) and 39 s (bands at 154 k-points) on 16 vCPUs (AMD EPYC).", "Our DFT code, PBEsol+U DFPT permittivity and Born charges with their ground state (24 atoms, 105 k-points, further k-points of its own for the field's response, spin-polarised): 2.7 min on 16 vCPUs (AMD EPYC).", "phonopy, phonon spectrum and thermal properties from given force constants (12 atoms): 4 s on 4 vCPUs (AMD EPYC).", "phonopy, phonon density of states from given force constants (12 atoms): 2 s on 4 vCPUs (AMD EPYC).", "Together these used 91 vCPU-hours."]}}